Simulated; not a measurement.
{"series": "Guests between the atoms in InSe (R3m)", "what_changes": "the guest", "about": "These values are gathered from the members' own records, and the series may have further members that aren't given here. A pair of members is compared in the methods that have both. The methods disagree on it if two put it in opposite orders, each by more than any stated margin, and it's otherwise too close to tell if one is within that margin. Signs are counted likewise. A percentage is null where the mean size is within the margin. Agreement between methods doesn't show that they're right.", "quantities": [{"quantity": "the donor level, at which it stops being positive, in eV below the conduction-band bottom", "methods_and_checks": ["Each member is one guest atom in a supercell at one k-point, corrected for the cell's size, and usually by a larger cell in r²SCAN, which in narrow gaps has four. With VASP its structures were searched for in PBEsol and relaxed in r²SCAN, with rVV10 where that is named. The hybrids HSE06 and DD-RSH-CAM, in our DFT code, start mainly from those and from each other's, and r²SCAN's levels are set against HSE06's band edges, so the three aren't independent. Spin–orbit coupling is left out. Where an element has several sites, members may be on different ones. A value that isn't settled is left out, and the members' own records have further doubts. On 104 measured levels r²SCAN was 14% of the gap off on average, which passed our mark. It missed on 3d metals on a site and in Ge. On 105 measured levels HSE06 was 13% of the gap off on average, which passed our mark. It missed on 3d metals on a site, on interstitials and in Ge. On 98 measured levels DD-RSH-CAM was 16% of the gap off on average, which passed our mark. It missed on 3d metals on a site, on interstitials, in Ge, on single acceptors, on interstitial hydrogen and on 3d metals. The tests of the method as it's run here weren't blind: the calculation, and our rules for which values count, were refined after results on those cases had been seen, though nothing was fitted to them. In earlier blind tests against measurement, all three passed our mark on hydrogen and missed it on single donors, and r²SCAN passed it on 3d metals and missed it on single acceptors. A level in the gap is never negative, so the tally of signs says nothing here."], "members": [{"member": "H", "note": "It is (+1/−1) in each method.", "r²SCAN+rVV10": 0.42, "HSE06": 0.33, "DD-RSH-CAM": 0.52}, {"member": "Li", "note": "A hydrogen-like model gives it in each method.", "r²SCAN+rVV10": 0.02, "HSE06": 0.02, "DD-RSH-CAM": 0.02}, {"member": "C", "note": "None was found in each method. It was also given starting structures that our other runs suggested, which other members may have lacked."}, {"member": "N", "note": "None was found in r²SCAN+rVV10 and DD-RSH-CAM.", "HSE06": 1.12}, {"member": "O", "note": "None is counted, though there may be one, in each method."}, {"member": "F", "note": "None was found in each method."}, {"member": "Na", "note": "A hydrogen-like model gives it in each method.", "r²SCAN+rVV10": 0.02, "HSE06": 0.02, "DD-RSH-CAM": 0.02}, {"member": "Mg", "note": "A hydrogen-like model gives it in each method.", "r²SCAN+rVV10": 0.02, "HSE06": 0.02, "DD-RSH-CAM": 0.02}, {"member": "Al", "note": "A hydrogen-like model gives it in each method. At a charge of +1 it has taken one In's site in r²SCAN+rVV10, so the atom without a site is the host's.", "r²SCAN+rVV10": 0.02, "HSE06": 0.02, "DD-RSH-CAM": 0.02}, {"member": "Si", "note": "It is (+2/0) in each method. It was also given starting structures that our other runs suggested, which other members may have lacked. At a charge of +2 it has taken one In's site in r²SCAN+rVV10, so the atom without a site is the host's. At a charge of −2 it has taken one Se's site in r²SCAN+rVV10, so the atom without a site is the host's.", "r²SCAN+rVV10": 0.75, "HSE06": 0.65, "DD-RSH-CAM": 0.84}, {"member": "P", "note": "It is (+1/−1) in each method. It was also given starting structures that our other runs suggested, which other members may have lacked. At a charge of −1 it has taken one Se's site in r²SCAN+rVV10, so the atom without a site is the host's.", "r²SCAN+rVV10": 0.85, "HSE06": 0.75, "DD-RSH-CAM": 0.94}, {"member": "Cl", "note": "It is (+1/−1) in each method.", "r²SCAN+rVV10": 0.15, "HSE06": 0.05, "DD-RSH-CAM": 0.25}, {"member": "Ar", "note": "None is counted, though there may be one, in each method."}, {"member": "Mn", "note": "None is counted, though there may be one, in r²SCAN+rVV10. It isn't settled in HSE06 and DD-RSH-CAM."}, {"member": "Fe", "note": "It isn't settled in HSE06.", "r²SCAN+rVV10": 0.19, "DD-RSH-CAM": 0.1}, {"member": "Co", "note": "It isn't settled in HSE06 and DD-RSH-CAM.", "r²SCAN+rVV10": 0.29}, {"member": "Ni", "note": "It isn't settled in DD-RSH-CAM.", "r²SCAN+rVV10": 0.8, "HSE06": 0.44}, {"member": "Cu", "note": "A hydrogen-like model gives it in each method. It was also given starting structures that our other runs suggested, which other members may have lacked.", "r²SCAN+rVV10": 0.02, "HSE06": 0.02, "DD-RSH-CAM": 0.02}, {"member": "Zn", "note": "It is (+2/0) in each method. It was also given starting structures that our other runs suggested, which other members may have lacked. At a charge of 0 it has taken one In's site in r²SCAN+rVV10, so the atom without a site is the host's.", "r²SCAN+rVV10": 0.62, "HSE06": 0.57, "DD-RSH-CAM": 0.68}, {"member": "As", "note": "It is (+1/−1) in each method. It was also given starting structures that our other runs suggested, which other members may have lacked. At a charge of −1 it has taken one Se's site in r²SCAN+rVV10, so the atom without a site is the host's.", "r²SCAN+rVV10": 0.84, "HSE06": 0.75, "DD-RSH-CAM": 0.94}, {"member": "Ru", "r²SCAN+rVV10": 1.02, "HSE06": 0.96, "DD-RSH-CAM": 1.0}, {"member": "Pd", "r²SCAN+rVV10": 1.0, "HSE06": 1.03, "DD-RSH-CAM": 1.23}, {"member": "Ag", "note": "A hydrogen-like model gives it in each method.", "r²SCAN+rVV10": 0.02, "HSE06": 0.02, "DD-RSH-CAM": 0.02}, {"member": "Ta", "note": "It is (+2/−1) in HSE06. It is (+2/0) in DD-RSH-CAM.", "r²SCAN+rVV10": 0.24, "HSE06": 0.14, "DD-RSH-CAM": 0.25}, {"member": "W", "note": "It is (+3/0) in r²SCAN+rVV10 and HSE06. It is (+2/0) in DD-RSH-CAM.", "r²SCAN+rVV10": 0.6, "HSE06": 0.46, "DD-RSH-CAM": 0.5}, {"member": "Pt", "note": "None was found in HSE06.", "r²SCAN+rVV10": 1.15, "DD-RSH-CAM": 1.31}, {"member": "Au", "note": "It is (+1/−1) in DD-RSH-CAM. A hydrogen-like model gives it in HSE06.", "r²SCAN+rVV10": 0.32, "HSE06": 0.02, "DD-RSH-CAM": 0.16}], "agreement": {"margin": 0.05, "all methods": {"on_each_member's_sign": {"agree": 12, "disagree": 0, "too_close_to_tell": 8}, "on_each_pair's_order": {"agree": 147, "disagree": 3, "too_close_to_tell": 38}}, "HSE06 against r²SCAN+rVV10": {"on_each_member's_sign": {"agree": 10, "disagree": 0, "too_close_to_tell": 8}, "on_each_pair's_order": {"agree": 116, "disagree": 2, "too_close_to_tell": 35}, "mean_difference": -0.0811, "mean_absolute_difference_as_percent_of_the_mean_size": 19.7, "mean_absolute_difference_in_changes_between_members_as_percent_of_their_mean_size": 24.3}, "DD-RSH-CAM against r²SCAN+rVV10": {"on_each_member's_sign": {"agree": 13, "disagree": 0, "too_close_to_tell": 6}, "on_each_pair's_order": {"agree": 147, "disagree": 2, "too_close_to_tell": 22}, "mean_difference": 0.03, "mean_absolute_difference_as_percent_of_the_mean_size": 15.8, "mean_absolute_difference_in_changes_between_members_as_percent_of_their_mean_size": 22.6}}}, {"quantity": "the acceptor level, at which it turns negative, in eV above the valence-band top", "methods_and_checks": ["Each member is one guest atom in a supercell at one k-point, corrected for the cell's size, and usually by a larger cell in r²SCAN, which in narrow gaps has four. With VASP its structures were searched for in PBEsol and relaxed in r²SCAN, with rVV10 where that is named. The hybrids HSE06 and DD-RSH-CAM, in our DFT code, start mainly from those and from each other's, and r²SCAN's levels are set against HSE06's band edges, so the three aren't independent. Spin–orbit coupling is left out. Where an element has several sites, members may be on different ones. A value that isn't settled is left out, and the members' own records have further doubts. On 104 measured levels r²SCAN was 14% of the gap off on average, which passed our mark. It missed on 3d metals on a site and in Ge. On 105 measured levels HSE06 was 13% of the gap off on average, which passed our mark. It missed on 3d metals on a site, on interstitials and in Ge. On 98 measured levels DD-RSH-CAM was 16% of the gap off on average, which passed our mark. It missed on 3d metals on a site, on interstitials, in Ge, on single acceptors, on interstitial hydrogen and on 3d metals. The tests of the method as it's run here weren't blind: the calculation, and our rules for which values count, were refined after results on those cases had been seen, though nothing was fitted to them. In earlier blind tests against measurement, all three passed our mark on hydrogen and missed it on single donors, and r²SCAN passed it on 3d metals and missed it on single acceptors. A level in the gap is never negative, so the tally of signs says nothing here."], "members": [{"member": "H", "note": "It is (+1/−1) in each method.", "r²SCAN+rVV10": 0.74, "HSE06": 0.82, "DD-RSH-CAM": 0.93}, {"member": "Li", "note": "None was found in each method."}, {"member": "C", "note": "It was also given starting structures that our other runs suggested, which other members may have lacked.", "r²SCAN+rVV10": 1.0, "HSE06": 1.1, "DD-RSH-CAM": 1.3}, {"member": "N", "r²SCAN+rVV10": 0.3, "HSE06": 0.34, "DD-RSH-CAM": 0.62}, {"member": "O", "note": "None is counted, though there may be one, in each method."}, {"member": "F", "note": "A hydrogen-like model gives it in each method.", "r²SCAN+rVV10": 0.04, "HSE06": 0.04, "DD-RSH-CAM": 0.04}, {"member": "Na", "note": "None was found in each method."}, {"member": "Mg", "note": "None is counted, though there may be one, in each method."}, {"member": "Al", "note": "None is counted, though there may be one, in each method. At a charge of +1 it has taken one In's site in r²SCAN+rVV10, so the atom without a site is the host's."}, {"member": "Si", "note": "It is (0/−2) in each method. It was also given starting structures that our other runs suggested, which other members may have lacked. At a charge of +2 it has taken one In's site in r²SCAN+rVV10, so the atom without a site is the host's. At a charge of −2 it has taken one Se's site in r²SCAN+rVV10, so the atom without a site is the host's.", "r²SCAN+rVV10": 1.0, "HSE06": 1.07, "DD-RSH-CAM": 1.2}, {"member": "P", "note": "It is (+1/−1) in each method. It was also given starting structures that our other runs suggested, which other members may have lacked. At a charge of −1 it has taken one Se's site in r²SCAN+rVV10, so the atom without a site is the host's.", "r²SCAN+rVV10": 0.31, "HSE06": 0.4, "DD-RSH-CAM": 0.51}, {"member": "Cl", "note": "It is (+1/−1) in each method.", "r²SCAN+rVV10": 1.01, "HSE06": 1.09, "DD-RSH-CAM": 1.2}, {"member": "Ar", "note": "None is counted, though there may be one, in each method."}, {"member": "Ti", "note": "None is counted, though there may be one, in r²SCAN+rVV10. It isn't settled in HSE06 and DD-RSH-CAM."}, {"member": "Cr", "note": "None is counted, though there may be one, in each method."}, {"member": "Mn", "note": "None is counted, though there may be one, in r²SCAN+rVV10. It isn't settled in HSE06 and DD-RSH-CAM."}, {"member": "Fe", "note": "None was found in r²SCAN+rVV10 and DD-RSH-CAM. None is counted, though there may be one, in HSE06."}, {"member": "Co", "note": "None was found in r²SCAN+rVV10. None is counted, though there may be one, in HSE06 and DD-RSH-CAM."}, {"member": "Ni", "note": "None was found in r²SCAN+rVV10 and HSE06. None is counted, though there may be one, in DD-RSH-CAM."}, {"member": "Cu", "note": "None was found in each method. It was also given starting structures that our other runs suggested, which other members may have lacked."}, {"member": "Zn", "note": "None is counted, though there may be one, in each method. It was also given starting structures that our other runs suggested, which other members may have lacked. At a charge of 0 it has taken one In's site in r²SCAN+rVV10, so the atom without a site is the host's."}, {"member": "As", "note": "It is (+1/−1) in each method. It was also given starting structures that our other runs suggested, which other members may have lacked. At a charge of −1 it has taken one Se's site in r²SCAN+rVV10, so the atom without a site is the host's.", "r²SCAN+rVV10": 0.31, "HSE06": 0.39, "DD-RSH-CAM": 0.51}, {"member": "Mo", "note": "None is counted, though there may be one, in DD-RSH-CAM. It isn't settled in r²SCAN+rVV10 and HSE06."}, {"member": "Ru", "note": "None was found in HSE06.", "r²SCAN+rVV10": 1.15, "DD-RSH-CAM": 1.24}, {"member": "Pd", "note": "None was found in each method."}, {"member": "Ag", "note": "None was found in each method."}, {"member": "Ta", "note": "It is (+2/−1) in HSE06.", "r²SCAN+rVV10": 0.95, "HSE06": 1.0, "DD-RSH-CAM": 1.31}, {"member": "W", "note": "None is counted, though there may be one, in r²SCAN+rVV10.", "HSE06": 1.08, "DD-RSH-CAM": 1.26}, {"member": "Pt", "note": "None was found in each method."}, {"member": "Au", "note": "It is (+1/−1) in DD-RSH-CAM.", "r²SCAN+rVV10": 0.95, "HSE06": 1.13, "DD-RSH-CAM": 1.29}], "agreement": {"margin": 0.05, "all methods": {"on_each_member's_sign": {"agree": 11, "disagree": 0, "too_close_to_tell": 1}, "on_each_pair's_order": {"agree": 42, "disagree": 6, "too_close_to_tell": 17}}, "r²SCAN+rVV10 against DD-RSH-CAM": {"on_each_member's_sign": {"agree": 10, "disagree": 0, "too_close_to_tell": 1}, "on_each_pair's_order": {"agree": 37, "disagree": 4, "too_close_to_tell": 14}, "mean_difference": -0.217, "mean_absolute_difference_as_percent_of_the_mean_size": 23.5, "mean_absolute_difference_in_changes_between_members_as_percent_of_their_mean_size": 25.5}, "HSE06 against DD-RSH-CAM": {"on_each_member's_sign": {"agree": 10, "disagree": 0, "too_close_to_tell": 1}, "on_each_pair's_order": {"agree": 38, "disagree": 3, "too_close_to_tell": 14}, "mean_difference": -0.155, "mean_absolute_difference_as_percent_of_the_mean_size": 16.8, "mean_absolute_difference_in_changes_between_members_as_percent_of_their_mean_size": 20.0}}}, {"quantity": "formation energy from the elements at 0 K, with the Fermi level in mid-gap, in eV", "methods_and_checks": ["The guest comes from its element at 0 K, and any atom that it replaces returns to its own, so no compound limits their chemical potentials. The Fermi level is in the middle of HSE06's gap, and each method has its own lowest charge there. The elements have r²SCAN's structures and magnetic orders in each method, but for weak moments and moves worth under 0.05 eV, and any change that r²SCAN found in a larger supercell is added in each. Unless it's noted otherwise, the r²SCAN and rev-vdW-DF2 values are VASP's, shifted by our DFT code's difference from it on single points in r²SCAN. The HSE06 value comes from the same code and supercells as its levels, with no dispersion forces. The rev-vdW-DF2 value comes from single points in VASP on r²SCAN's structures and spins, at each charge within 0.5 eV of the lowest in r²SCAN. HSE06's and rev-vdW-DF2's formation energies haven't been checked against measurements."], "members": [{"member": "H", "r²SCAN+rVV10": 0.94, "HSE06": 0.97, "rev-vdW-DF2": 1.04}, {"member": "Li", "r²SCAN+rVV10": -1.4, "HSE06": -1.29, "rev-vdW-DF2": -1.3}, {"member": "C", "note": "It was also given starting structures that our other runs suggested, which other members may have lacked.", "r²SCAN+rVV10": 4.19, "HSE06": 4.38, "rev-vdW-DF2": 4.01}, {"member": "N", "r²SCAN+rVV10": 2.24, "HSE06": 2.73, "rev-vdW-DF2": 2.28}, {"member": "O", "r²SCAN+rVV10": -1.83, "HSE06": -1.48, "rev-vdW-DF2": -1.68}, {"member": "F", "r²SCAN+rVV10": -3.19, "HSE06": -2.71, "rev-vdW-DF2": -2.99}, {"member": "Na", "r²SCAN+rVV10": -1.39, "HSE06": -1.17, "rev-vdW-DF2": -1.09}, {"member": "Mg", "r²SCAN+rVV10": -0.67, "HSE06": -0.54, "rev-vdW-DF2": -0.58}, {"member": "Al", "note": "At a charge of +1 it has taken one In's site in r²SCAN+rVV10, so the atom without a site is the host's.", "r²SCAN+rVV10": 0.59, "HSE06": 0.6, "rev-vdW-DF2": 0.32}, {"member": "Si", "note": "It was also given starting structures that our other runs suggested, which other members may have lacked. At a charge of +2 it has taken one In's site in r²SCAN+rVV10, so the atom without a site is the host's. At a charge of −2 it has taken one Se's site in r²SCAN+rVV10, so the atom without a site is the host's.", "r²SCAN+rVV10": 2.14, "HSE06": 2.29, "rev-vdW-DF2": 2.03}, {"member": "P", "note": "It was also given starting structures that our other runs suggested, which other members may have lacked. At a charge of −1 it has taken one Se's site in r²SCAN+rVV10, so the atom without a site is the host's.", "r²SCAN+rVV10": 1.16, "HSE06": 1.4, "rev-vdW-DF2": 1.24}, {"member": "Cl", "r²SCAN+rVV10": -1.23, "HSE06": -0.79, "rev-vdW-DF2": -1.02}, {"member": "Ti", "r²SCAN+rVV10": 0.1, "rev-vdW-DF2": 0.59}, {"member": "Cr", "r²SCAN+rVV10": 0.89, "rev-vdW-DF2": 1.44}, {"member": "Mn", "r²SCAN+rVV10": 0.33, "rev-vdW-DF2": 1.13}, {"member": "Fe", "note": "The charge in mid-gap is +1 in r²SCAN+rVV10, +2 in HSE06, +1 in rev-vdW-DF2. HSE06's value rests on elemental Fe, and a hybrid is poorly suited to a magnetic metal.", "r²SCAN+rVV10": 1.85, "HSE06": 1.1, "rev-vdW-DF2": 2.06}, {"member": "Co", "note": "The charge in mid-gap is +1 in r²SCAN+rVV10, 0 in rev-vdW-DF2.", "r²SCAN+rVV10": 1.49, "rev-vdW-DF2": 1.7}, {"member": "Ni", "note": "The charge in mid-gap is 0 in r²SCAN+rVV10, +1 in HSE06, 0 in rev-vdW-DF2. HSE06's value rests on elemental Ni, and a hybrid is poorly suited to a magnetic metal.", "r²SCAN+rVV10": 1.15, "HSE06": 0.74, "rev-vdW-DF2": 1.05}, {"member": "Cu", "note": "It was also given starting structures that our other runs suggested, which other members may have lacked.", "r²SCAN+rVV10": 0.99, "HSE06": 0.68, "rev-vdW-DF2": 0.94}, {"member": "Zn", "note": "The charge in mid-gap is 0 in r²SCAN+rVV10, +2 in HSE06, 0 in rev-vdW-DF2. It was also given starting structures that our other runs suggested, which other members may have lacked. At a charge of 0 it has taken one In's site in r²SCAN+rVV10, so the atom without a site is the host's.", "r²SCAN+rVV10": 0.93, "HSE06": 0.9, "rev-vdW-DF2": 0.71}, {"member": "As", "note": "It was also given starting structures that our other runs suggested, which other members may have lacked. At a charge of −1 it has taken one Se's site in r²SCAN+rVV10, so the atom without a site is the host's.", "r²SCAN+rVV10": 1.12, "HSE06": 1.39, "rev-vdW-DF2": 1.24}, {"member": "Mo", "r²SCAN+rVV10": 3.09, "rev-vdW-DF2": 3.51}, {"member": "Ru", "note": "HSE06's value rests on elemental Ru, and a hybrid is poorly suited to a metal with partly filled d bands.", "r²SCAN+rVV10": 1.93, "HSE06": 1.55, "rev-vdW-DF2": 1.99}, {"member": "Pd", "note": "HSE06's value rests on elemental Pd, and a hybrid is poorly suited to a metal with partly filled d bands.", "r²SCAN+rVV10": 0.26, "HSE06": -0.07, "rev-vdW-DF2": 0.26}, {"member": "Ag", "r²SCAN+rVV10": 0.79, "HSE06": 0.73, "rev-vdW-DF2": 0.87}, {"member": "Ta", "note": "The charge in mid-gap is +2 in r²SCAN+rVV10, +2 in HSE06, +1 in rev-vdW-DF2. HSE06's value rests on elemental Ta, and a hybrid is poorly suited to a metal with partly filled d bands.", "r²SCAN+rVV10": 2.88, "HSE06": 2.78, "rev-vdW-DF2": 2.99}, {"member": "W", "note": "The charge in mid-gap is 0 in r²SCAN+rVV10, +3 in HSE06, 0 in rev-vdW-DF2. HSE06's value rests on elemental W, and a hybrid is poorly suited to a metal with partly filled d bands.", "r²SCAN+rVV10": 4.69, "HSE06": 4.49, "rev-vdW-DF2": 4.14}, {"member": "Pt", "note": "HSE06's value rests on elemental Pt, and a hybrid is poorly suited to a metal with partly filled d bands.", "r²SCAN+rVV10": 0.48, "HSE06": 0.24, "rev-vdW-DF2": 0.54}, {"member": "Au", "r²SCAN+rVV10": 1.31, "HSE06": 1.19, "rev-vdW-DF2": 1.29}], "agreement": {"margin": 0.1, "all methods": {"on_each_member's_sign": {"agree": 27, "disagree": 0, "too_close_to_tell": 2}, "on_each_pair's_order": {"agree": 360, "disagree": 20, "too_close_to_tell": 26}}, "rev-vdW-DF2 against r²SCAN+rVV10": {"on_each_member's_sign": {"agree": 28, "disagree": 0, "too_close_to_tell": 1}, "on_each_pair's_order": {"agree": 368, "disagree": 13, "too_close_to_tell": 25}, "mean_difference": 0.0993, "mean_absolute_difference_as_percent_of_the_mean_size": 13.0, "mean_absolute_difference_in_changes_between_members_as_percent_of_their_mean_size": 14.7}, "HSE06 against r²SCAN+rVV10": {"on_each_member's_sign": {"agree": 23, "disagree": 0, "too_close_to_tell": 1}, "on_each_pair's_order": {"agree": 255, "disagree": 6, "too_close_to_tell": 15}, "mean_difference": 0.0075, "mean_absolute_difference_as_percent_of_the_mean_size": 15.3, "mean_absolute_difference_in_changes_between_members_as_percent_of_their_mean_size": 17.6}}}, {"quantity": "its charge with the Fermi level in mid-gap", "methods_and_checks": ["Each member is one guest atom in a supercell at one k-point, corrected for the cell's size, and usually by a larger cell in r²SCAN, which in narrow gaps has four. With VASP its structures were searched for in PBEsol and relaxed in r²SCAN, with rVV10 where that is named. The hybrids HSE06 and DD-RSH-CAM, in our DFT code, start mainly from those and from each other's, and r²SCAN's levels are set against HSE06's band edges, so the three aren't independent. Spin–orbit coupling is left out. Where an element has several sites, members may be on different ones. A value that isn't settled is left out, and the members' own records have further doubts. On 104 measured levels r²SCAN was 14% of the gap off on average, which passed our mark. It missed on 3d metals on a site and in Ge. On 105 measured levels HSE06 was 13% of the gap off on average, which passed our mark. It missed on 3d metals on a site, on interstitials and in Ge. On 98 measured levels DD-RSH-CAM was 16% of the gap off on average, which passed our mark. It missed on 3d metals on a site, on interstitials, in Ge, on single acceptors, on interstitial hydrogen and on 3d metals. The tests of the method as it's run here weren't blind: the calculation, and our rules for which values count, were refined after results on those cases had been seen, though nothing was fitted to them. In earlier blind tests against measurement, all three passed our mark on hydrogen and missed it on single donors, and r²SCAN passed it on 3d metals and missed it on single acceptors. In the tallies, a charge of 0 or two equal charges count as too close to tell."], "members": [{"member": "H", "r²SCAN+rVV10": 1.0, "HSE06": 1.0, "DD-RSH-CAM": 1.0}, {"member": "Li", "r²SCAN+rVV10": 1.0, "HSE06": 1.0, "DD-RSH-CAM": 1.0}, {"member": "C", "note": "It was also given starting structures that our other runs suggested, which other members may have lacked.", "r²SCAN+rVV10": 0.0, "HSE06": 0.0, "DD-RSH-CAM": 0.0}, {"member": "N", "r²SCAN+rVV10": -1.0, "HSE06": -1.0, "DD-RSH-CAM": -1.0}, {"member": "O", "r²SCAN+rVV10": 0.0, "HSE06": 0.0, "DD-RSH-CAM": 0.0}, {"member": "F", "r²SCAN+rVV10": -1.0, "HSE06": -1.0, "DD-RSH-CAM": -1.0}, {"member": "Na", "r²SCAN+rVV10": 1.0, "HSE06": 1.0, "DD-RSH-CAM": 1.0}, {"member": "Mg", "r²SCAN+rVV10": 2.0, "HSE06": 2.0, "DD-RSH-CAM": 2.0}, {"member": "Al", "note": "At a charge of +1 it has taken one In's site in r²SCAN+rVV10, so the atom without a site is the host's.", "r²SCAN+rVV10": 1.0, "HSE06": 1.0, "DD-RSH-CAM": 1.0}, {"member": "Si", "note": "It was also given starting structures that our other runs suggested, which other members may have lacked. At a charge of +2 it has taken one In's site in r²SCAN+rVV10, so the atom without a site is the host's. At a charge of −2 it has taken one Se's site in r²SCAN+rVV10, so the atom without a site is the host's.", "r²SCAN+rVV10": 0.0, "HSE06": 0.0, "DD-RSH-CAM": 0.0}, {"member": "P", "note": "It was also given starting structures that our other runs suggested, which other members may have lacked. At a charge of −1 it has taken one Se's site in r²SCAN+rVV10, so the atom without a site is the host's.", "r²SCAN+rVV10": -1.0, "HSE06": -1.0, "DD-RSH-CAM": -1.0}, {"member": "Cl", "r²SCAN+rVV10": 1.0, "HSE06": 1.0, "DD-RSH-CAM": 1.0}, {"member": "Ti", "r²SCAN+rVV10": 2.0}, {"member": "Cr", "r²SCAN+rVV10": 1.0}, {"member": "Mn", "r²SCAN+rVV10": 2.0}, {"member": "Fe", "r²SCAN+rVV10": 1.0, "HSE06": 2.0, "DD-RSH-CAM": 2.0}, {"member": "Co", "r²SCAN+rVV10": 1.0, "DD-RSH-CAM": 2.0}, {"member": "Ni", "r²SCAN+rVV10": 0.0, "HSE06": 1.0, "DD-RSH-CAM": 2.0}, {"member": "Cu", "note": "It was also given starting structures that our other runs suggested, which other members may have lacked.", "r²SCAN+rVV10": 1.0, "HSE06": 1.0, "DD-RSH-CAM": 1.0}, {"member": "Zn", "note": "It was also given starting structures that our other runs suggested, which other members may have lacked. At a charge of 0 it has taken one In's site in r²SCAN+rVV10, so the atom without a site is the host's.", "r²SCAN+rVV10": 0.0, "HSE06": 2.0, "DD-RSH-CAM": 2.0}, {"member": "As", "note": "It was also given starting structures that our other runs suggested, which other members may have lacked. At a charge of −1 it has taken one Se's site in r²SCAN+rVV10, so the atom without a site is the host's.", "r²SCAN+rVV10": -1.0, "HSE06": -1.0, "DD-RSH-CAM": -1.0}, {"member": "Mo", "r²SCAN+rVV10": 2.0, "DD-RSH-CAM": 2.0}, {"member": "Ru", "r²SCAN+rVV10": 0.0, "HSE06": 0.0, "DD-RSH-CAM": 0.0}, {"member": "Pd", "r²SCAN+rVV10": 0.0, "HSE06": 0.0, "DD-RSH-CAM": 0.0}, {"member": "Ag", "r²SCAN+rVV10": 1.0, "HSE06": 1.0, "DD-RSH-CAM": 1.0}, {"member": "Ta", "r²SCAN+rVV10": 2.0, "HSE06": 2.0, "DD-RSH-CAM": 2.0}, {"member": "W", "r²SCAN+rVV10": 0.0, "HSE06": 3.0, "DD-RSH-CAM": 3.0}, {"member": "Pt", "r²SCAN+rVV10": 0.0, "HSE06": 0.0, "DD-RSH-CAM": 0.0}, {"member": "Au", "r²SCAN+rVV10": 1.0, "HSE06": 1.0, "DD-RSH-CAM": 1.0}], "agreement": {"all methods": {"on_each_member's_sign": {"agree": 17, "disagree": 0, "too_close_to_tell": 9}, "on_each_pair's_order": {"agree": 190, "disagree": 29, "too_close_to_tell": 106}}, "DD-RSH-CAM against r²SCAN+rVV10": {"on_each_member's_sign": {"agree": 17, "disagree": 0, "too_close_to_tell": 9}, "on_each_pair's_order": {"agree": 190, "disagree": 29, "too_close_to_tell": 106}, "mean_difference": 0.346, "mean_absolute_difference_as_percent_of_the_mean_size": 45.0, "mean_absolute_difference_in_changes_between_members_as_percent_of_their_mean_size": 61.0}, "HSE06 against r²SCAN+rVV10": {"on_each_member's_sign": {"agree": 15, "disagree": 0, "too_close_to_tell": 9}, "on_each_pair's_order": {"agree": 165, "disagree": 19, "too_close_to_tell": 92}, "mean_difference": 0.292, "mean_absolute_difference_as_percent_of_the_mean_size": 41.2, "mean_absolute_difference_in_changes_between_members_as_percent_of_their_mean_size": 55.1}}}, {"quantity": "the distance from the guest to its nearest atom at that charge, in Å", "methods_and_checks": ["It is VASP's, in the first supercell, after a search in PBEsol, and wasn't checked against measurement. Each functional relaxes from the last one's structure, and stops once it's predicted to gain under 8 meV more (16 in r²SCAN, after its first step), so distances may be a few hundredths of an Å off its own minimum, or still the last one's."], "members": [{"member": "H", "r²SCAN+rVV10": 1.88}, {"member": "Li", "r²SCAN+rVV10": 2.72}, {"member": "C", "note": "It was also given starting structures that our other runs suggested, which other members may have lacked.", "r²SCAN+rVV10": 2.02}, {"member": "N", "r²SCAN+rVV10": 2.12}, {"member": "O", "r²SCAN+rVV10": 2.03}, {"member": "F", "r²SCAN+rVV10": 2.44}, {"member": "Na", "r²SCAN+rVV10": 2.84}, {"member": "Mg", "r²SCAN+rVV10": 2.76}, {"member": "Al", "note": "At a charge of +1 it has taken one In's site in r²SCAN+rVV10, so the atom without a site is the host's.", "r²SCAN+rVV10": 2.42}, {"member": "Si", "note": "It was also given starting structures that our other runs suggested, which other members may have lacked. At a charge of +2 it has taken one In's site in r²SCAN+rVV10, so the atom without a site is the host's. At a charge of −2 it has taken one Se's site in r²SCAN+rVV10, so the atom without a site is the host's.", "r²SCAN+rVV10": 2.36}, {"member": "P", "note": "It was also given starting structures that our other runs suggested, which other members may have lacked. At a charge of −1 it has taken one Se's site in r²SCAN+rVV10, so the atom without a site is the host's.", "r²SCAN+rVV10": 2.54}, {"member": "Cl", "r²SCAN+rVV10": 2.5}, {"member": "Ti", "r²SCAN+rVV10": 2.71}, {"member": "Cr", "r²SCAN+rVV10": 2.71}, {"member": "Mn", "r²SCAN+rVV10": 2.71}, {"member": "Fe", "r²SCAN+rVV10": 2.58}, {"member": "Co", "r²SCAN+rVV10": 2.56}, {"member": "Ni", "r²SCAN+rVV10": 2.39}, {"member": "Cu", "note": "It was also given starting structures that our other runs suggested, which other members may have lacked.", "r²SCAN+rVV10": 2.3}, {"member": "Zn", "note": "It was also given starting structures that our other runs suggested, which other members may have lacked. At a charge of 0 it has taken one In's site in r²SCAN+rVV10, so the atom without a site is the host's."}, {"member": "As", "note": "It was also given starting structures that our other runs suggested, which other members may have lacked. At a charge of −1 it has taken one Se's site in r²SCAN+rVV10, so the atom without a site is the host's.", "r²SCAN+rVV10": 2.61}, {"member": "Mo", "r²SCAN+rVV10": 2.69}, {"member": "Ru", "r²SCAN+rVV10": 2.7}, {"member": "Pd", "r²SCAN+rVV10": 2.69}, {"member": "Ag", "r²SCAN+rVV10": 2.79}, {"member": "Ta", "r²SCAN+rVV10": 2.68}, {"member": "W", "r²SCAN+rVV10": 2.47}, {"member": "Pt", "r²SCAN+rVV10": 2.63}, {"member": "Au", "r²SCAN+rVV10": 2.42}]}]}